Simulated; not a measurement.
{"formula": "V4Pt5Au", "space_group": "P4/mmm", "property": "magnetocrystalline anisotropy and orbital moments", "method": {"name": "r²SCAN with spin–orbit coupling, in the projected form, by second variation, summed by tetrahedra", "program": "dft", "known_error": "On 20 ferromagnetic metals in our tests, given their measured structures and orders, it had the measured easy direction for 16 and the anisotropy constant within a factor of two for 10, but another order can reverse its sign. r²SCAN has no unique form for spins that can tilt. On 60 random magnets with small cells, in the DFT code but with smearing, older PAW data and coarser k-meshes, the spin–orbit part in its multicollinear form, which we trust less, differed from the projected form's by a median of 21%, and had the other sign for 6. In the projected form, second variation came within 10% of self-consistent runs for 56 of the 58 of those that had both."}, "notes": ["In the calculated order, spins are opposed in all of the V1–V1 pairs at 2.73 Å and in all of the V2–V2 pairs at 2.73 Å. An element's sites are numbered as they come in the structure. The real crystal's pattern can be another.", "With so heavy an element, second variation can be a third off a self-consistent result.", "The anisotropy is for 0 K, and includes the dipolar energy. We haven't tested the orbital moments against measurements."], "caution": "The crystal's structure or ground state is in some doubt; see the notes after the results.", "values": {"anisotropy_constant_MJ_per_m3": -1.12, "anisotropy_energy_meV_per_magnetic_atom": -0.26, "easy_plane_at_right_angles_to": "c", "direction_is_clear_of_the_k_point_error": true, "orbital_moments_μB": {"spins along c": {"V1": 0.002, "V2": 0.006}, "spins along a": {"V1": 0.01, "V2": 0.023}}}, "structure": {"cell": {"a": 2.728, "c": 19.7}, "sites": [["V", "2g", 0, 0, 0.098], ["V", "2g", 0, 0, 0.2937], ["Pt", "1c", 0.5, 0.5, 0], ["Pt", "2h", 0.5, 0.5, 0.1958], ["Pt", "2h", 0.5, 0.5, 0.3852], ["Au", "1b", 0, 0, 0.5]], "relaxed_in": "r²SCAN", "starting_structure": "a calculated one from the Alexandria database"}, "ground_state": {"method": "r²SCAN", "program": "dft", "energy_above_hull_meV_per_atom": 49, "magnetic_order": "antiferromagnetic"}, "notes_on_the_results": {"notes": ["Spin–orbit coupling is added to the collinear state by second variation. In r²SCAN the spin moments within atomic spheres are V1 ±1.17, V2 ±1.01 μB.", "The spins lie in the plane at right angles to c. Along c they cost 0.256 meV per magnetic atom more, so K = −1.12 MJ/m³, to within about 0.01 from the k-points and how they are summed.", "In meV per magnetic atom, the energy along a less that along c is made of −0.264 from spin–orbit coupling in second variation with smearing, −0.001 from removing the smearing and +0.008 from the dipolar fields between the atoms (without a sample's shape). Half the change in each element's spin–orbit energy is V +0.050, Pt −0.351, Au −0.003. That splits what two elements cause together equally between them, and would add up to the first part if second order were exact.", "Orbital moments are means over a site's atoms, projected on orthogonalised (Löwdin) atomic orbitals, in second variation, and positive where parallel to the atom's spin.", "The dipolar part is summed over the spin density of the run without spin–orbit coupling. It leaves out each atom's field on itself, taking an atom to be all the points that lie nearest to it. With touching spheres as the atoms, it would be +0.009 meV per magnetic atom, in place of +0.008.", "In its projected form, r²SCAN sees the spin density only along the direction that is being tested, so a tilt of the spins away from that direction has no exchange field.", "The finest k-mesh has 1,352 points. The directions' energies are summed on it by tetrahedra, which have no smearing but converge more slowly with the k-mesh. The density, the spin and orbital moments and the elements' shares have a Gaussian smearing of 0.1 eV. The PAW data and the cutoff, of 627 eV, are the defaults of the DFT code.", "The remaining notes are on the crystal's structure and ground state.", "Only some starts reach its moments, and DFT often gives such a metal moments that the real one lacks, so this one's may not be real."]}, "run_times": {"this_property": ["r²SCAN single point (20 atoms, 169 k-points, spin-polarised): 35 s on 8 vCPUs (Intel Xeon).", "NumPy and SciPy, dipolar sum over the spin density: 10 s on 8 vCPUs (Intel Xeon).", "r²SCAN single point with force-theorem magnetic anisotropy, continued from the converged state, 2 runs (20 atoms, 169 k-points, spin-polarised): 1.9 min and 6.2 min (1,352-point k-mesh for the non-self-consistent bands) on 8 vCPUs (Intel Xeon).", "Together these used 71 vCPU-minutes."]}}